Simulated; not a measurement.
{"formula": "Mn2NbAl", "space_group": "Fm-3m", "property": "optical response and colour of a metal", "method": {"name": "r²SCAN", "program": "dft", "known_error": "In our tests on 21 metals, its reflectance near 633 nm missed the measured one by 4 percentage points in the median, but by 19 to 28 in copper, TiN and AuAl₂, and in an earlier test by 38 in VN."}, "notes": ["The spectrum is that of independent particles, without local fields or spin–orbit coupling. The free electrons' damping isn't calculated, but taken as 0.1 eV. The transitions between bands are smeared by 0.1 eV, and their lifetimes, which would smooth peaks and dips, are left out.", "A reflectance is a flat surface's at normal incidence, and the colour is that of its mirror reflection in daylight. They and ε are means over polarisations. The film is free-standing and has that mean ε, and the sunlight is AM1.5G. The sphere is far smaller than the wavelength, and a value for a range is a mean over photon energy.", "These are the figures of the magnetic order that is given, and can change much with that order. The plasma energy and colour can be far off if the moments are false.", "The lowest plasmon is taken as the first energy at which ε₁ rises through zero with an ε₂ under 2, or under 5 if that zero is sharp. The strongest peak of energy loss can lie far higher. Over 8 eV ε₁ often grazes zero, so the plasmon can be many eV wide, and another zero could have counted. Its energy hasn't been tested against measurement.", "The remaining notes are on the crystal's structure and ground state.", "r²SCAN can give a metal moments that are too large, or that the real one lacks, and can choose the wrong order.", "r²SCAN's large moments on Mn made several metals' volumes over 5% too large in our tests."], "values": {"unscreened_plasma_energy_of_free_electrons_eV": 4.27, "lowest_plasmon_eV": 16.87, "interband_onset_eV": null, "reflectance_percent": {"450 nm": 52, "550 nm": 48, "633 nm": 50, "650 nm": 51}, "permittivity_at_633_nm": {"ε1": 1.8, "ε2": 17}, "interband_ε2": {"0.5 eV": 23, "0.75 eV": 31, "1 eV": 29, "1.25 eV": 30, "1.5 eV": 30, "2 eV": 17, "3 eV": 15, "5 eV": 11}, "colour_CIELAB": {"L*": 75, "a*": 2, "b*": -2, "C*": 3}, "sunlight_absorbed_by_an_opaque_piece_percent": 45, "daylight_through_a_10_nm_film_percent": 25, "absorption_of_a_small_sphere_in_water_um2_per_um3": {"400 to 700 nm": 14, "700 to 1350 nm": 4.9}, "mean_interband_ε2_from_800_to_2500_nm": 29}, "structure": {"cell": {"a": 6.22}, "sites": [["Mn", "8c", 0.25, 0.25, 0.25], ["Nb", "4a", 0, 0, 0], ["Al", "4b", 0.5, 0.5, 0.5]], "relaxed_in": "r²SCAN", "starting_structure": "a calculated one from the Open Quantum Materials Database"}, "ground_state": {"method": "r²SCAN", "program": "dft", "energy_above_hull_meV_per_atom": 0, "magnetic_order": "ferrimagnetic"}, "notes_on_the_results": {"notes": ["The mean ε₁ first rises through zero at 0.72 eV, but with an ε₂ of 35 that is too damped to count as a plasmon. The lowest zero that is sharp, or has little loss, is the plasmon at 16.87 eV.", "Up to 8 eV, the mean ε₂ of the transitions between bands has local peaks of 33 at 1.4 eV and 15 at 4.2 eV. It is already over 1 at 0.3 eV, the lowest energy that is looked at, so no onset is given. A clear window, in which it stays under 1 just above the plasmon, is looked for only where the plasmon lies under 5 eV.", "The absorption of a small sphere of it in water has no strong, clear peak between 0.5 and 5 eV, but rises to 51 μm² per μm³ by 5 eV. The sphere's plasmon needs ε₁ near −3.5 and a small ε₂."]}, "run_times": {"this_property": ["r²SCAN single point with independent-particle optics (4 atoms, 15×15×15 k-mesh, 62 bands, k·p interpolation between the k-points, spin-polarised): 59 s on 4 vCPUs (AMD EPYC)."]}}